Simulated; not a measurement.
{"material": "AlN with Ca on 16.7% of the cation sites and Si on 16.7% of the cation sites, as a (0001) film at +1% biaxial strain", "series": ["AlN with 8 X on cation sites and 8 Si on cation sites, in a cell of 48 formula units, as a film at +1% strain: the element X changes", "AlN with 8 Ca on cation sites and 8 X on cation sites, in a cell of 48 formula units, as a film at +1% strain: the element X changes", "AlN with n Ca on cation sites and n Si on cation sites, in a cell of 48 formula units, as a film at +1% strain: the number n changes", "AlN with 8 Ca on cation sites and 8 Si on cation sites, in a cell of 48 formula units, as a film: the strain changes"], "method": "Plane-wave PAW DFT in our DFT code, with static nuclei, in a neutral periodic cell of 48 formula units, Al32Ca8Si8N48. Structures were searched with the learned potential PET-MAD, which also proposed the steps, and relaxed on r²SCAN+rVV10's forces at the k-point (¼, ¼, ¼). Values in r²SCAN, PBEsol and LDA are each relaxed again in that functional, on its own lattice, and HSE06's are single points on the r²SCAN+rVV10 structures. Energies, gaps and charges are taken on four k-points that include Γ, after a search for lower electronic states, which also tries spin in the main method, and in the others if the gap is narrow. A gap is between the last filled and the first empty level there, a defect's included. The smooth cutoff is centred at 570 eV, or 510 eV in HSE06. The film is a bulk cell with no surfaces, whose plane is held at this strain from the same composition's stress-free wurtzite phase (positive is tensile). Its height is free. The cations are in one fixed quasi-random arrangement. Coordinations are Hoppe's effective ones, with their weighted bond lengths. The layered structure is the wurtzite's own cell, relaxed with each column's mean buckling held at zero, so it needn't be a minimum. Two cells' levels are lined up by the mean electrostatic potential at their N atoms. There is no vibrational, surface or interface energy.", "known_errors": ["The checks against measurements give mean differences, for r²SCAN+rVV10 unless another method is named. Our marks were set beforehand. A value's is in brackets, and changes between compositions or stresses have to be within 50% of their size, with 80% going the right way.", "The lattice constant a, against AlScN and GaScN films: 0.8% off on 13 values (mark 1%); the changes are 31% off; 9 of 9 go the right way. This met our marks.", "The ratio c/a, against AlScN, AlBN, GaScN and ZnMgO films: 0.9% off on 20 values (mark 1.5%); the changes are 33% off; 12 of 12 go the right way. This met our marks.", "The HSE06 gap, against AlScN, AlBN, AlYN and ZnMgO films: 12% off on 13 values (mark 10%); the changes are 39% off; 7 of 8 go the right way. This missed our marks.", "The dopant's share past which rock salt is lower than wurtzite, against where it first appears in films: 33% off on 4 values (mark 25%). This missed our marks. It's 49% against 35 to 40% in AlScN, 37% against 58% in ZnMgO, and 19% against 30% in AlCrN.", "Other dopants weren't checked, nor the effects of vacancies or strain.", "VASP's r²SCAN+rVV10 differs by 1% on 7 energies (of 339 meV per formula unit on average).", "In undoped crystals, on 33 energies (of 350 meV per formula unit on average), the differences from the RPA are 3% for r²SCAN+rVV10, 5% for r²SCAN, 9% for PBEsol, 6% for LDA and 4% for HSE06.", "A doped cell's stress-free phases are searched twice, the second time harder. So a lower form may remain.", "Another quasi-random arrangement of the dopants changed 36 energies between phases by 5% on average, and 27 meV per formula unit at most."], "energy_over_the_wurtzite_phase_meV_per_formula_unit": {"layered hexagonal (held flat)": {"r²SCAN+rVV10": 425.5, "r²SCAN": 429.1, "PBEsol": 377.7, "LDA": 381.3, "HSE06": 425.7, "methods_agree_on_the_sign": "yes"}}, "lowest_of_these": {"r²SCAN+rVV10": "wurtzite", "r²SCAN": "wurtzite", "PBEsol": "wurtzite", "LDA": "wurtzite", "HSE06": "wurtzite"}, "changes": {"from": "AlN with Ca on 16.7% of the cation sites and Si on 16.7% of the cation sites, as a (0001) film at 0% biaxial strain", "the layered hexagonal (held flat) phase's energy over the wurtzite phase's, in meV per formula unit": {"r²SCAN+rVV10": -58.9, "r²SCAN": -56.0, "PBEsol": -61.0, "LDA": -64.6, "HSE06": -58.2, "methods_agree_on_the_sign": "yes"}, "the wurtzite phase's gap, in eV": {"r²SCAN+rVV10": -0.08, "r²SCAN": -0.09, "PBEsol": -0.08, "LDA": -0.09, "HSE06": -0.09, "methods_agree_on_the_sign": "yes"}, "the wurtzite phase's last filled and first empty levels, in eV": {"HSE06": [0.0, -0.08]}}, "phases": {"wurtzite": {"search": "PET-MAD relaxed 17 starts, of which 17 kept this phase, and r²SCAN+rVV10 refined 1.", "r²SCAN+rVV10": {"a_A": 3.212, "c_A": 5.042, "c_over_a": 1.57, "mean_u": 0.3862, "least_and_most_buckling_of_a_column_A": [0.15, 0.75], "volume_per_cation_site_A3": 22.53, "by_element": {"Al": {"coordination": 3.8, "bond_A": 1.901, "bader_charge_e": 2.49}, "Ca": {"coordination": 4.1, "bond_A": 2.266, "bader_charge_e": 1.43}, "Si": {"coordination": 3.8, "bond_A": 1.778, "bader_charge_e": 3.12}, "N": {"coordination": 3.3, "bond_A": 1.877, "bader_charge_e": -2.42}}, "mean_stress_in_the_plane_GPa": 3.6}, "r²SCAN": {"a_A": 3.217, "c_A": 5.052}, "PBEsol": {"a_A": 3.219, "c_A": 5.042}, "LDA": {"a_A": 3.193, "c_A": 4.998}, "gap_eV": {"r²SCAN+rVV10": 2.83, "r²SCAN": 2.83, "PBEsol": 2.28, "LDA": 2.48, "HSE06": 3.59}}, "layered hexagonal (held flat)": {"r²SCAN+rVV10": {"a_A": 3.212, "c_A": 4.606, "c_over_a": 1.434, "mean_u": 0.5, "least_and_most_buckling_of_a_column_A": [0.0, 0.0], "volume_per_cation_site_A3": 20.58, "by_element": {"Al": {"coordination": 3.6, "bond_A": 1.858, "bader_charge_e": 2.51}, "Ca": {"coordination": 4.5, "bond_A": 2.194, "bader_charge_e": 1.38}, "Si": {"coordination": 3.5, "bond_A": 1.735, "bader_charge_e": 3.11}, "N": {"coordination": 3.1, "bond_A": 1.836, "bader_charge_e": -2.42}}, "mean_stress_in_the_plane_GPa": -19.0}, "r²SCAN": {"a_A": 3.217, "c_A": 4.644}, "PBEsol": {"a_A": 3.219, "c_A": 4.543}, "LDA": {"a_A": 3.193, "c_A": 4.481}, "gap_eV": {"r²SCAN+rVV10": 2.99, "r²SCAN": 2.98, "PBEsol": 2.44, "LDA": 2.65, "HSE06": 3.7}, "last_filled_and_first_empty_levels'_shifts_from_the_wurtzite_phase_eV": {"HSE06": [0.3, 0.41]}}}, "r²SCAN+rVV10_structure_of_the_wurtzite_phase": {"cell_A": [[9.637, 0.0, 0.0], [0.0, 11.128, 0.0], [0.0, 0.0, 10.085]], "fractional_positions": {"Al": "0.9973 0.9984 0.0003; 0.1735 0.2460 0.0020; 0.0037 0.1570 0.2485; 0.9982 0.9977 0.5000; 0.1647 0.2570 0.5027; 0.9993 0.1691 0.7490; 0.1610 0.4194 0.7396; 0.9862 0.6668 0.2525; 0.1627 0.9120 0.2493; 0.0009 0.5009 0.5056; 0.9976 0.6636 0.7475; 0.1526 0.9058 0.7507; 0.3330 0.1597 0.2532; 0.4996 0.4221 0.2474; 0.5021 0.2571 0.4940; 0.3296 0.5038 0.0177; 0.4988 0.7309 0.0037; 0.5103 0.9178 0.2581; 0.5175 0.7517 0.4958; 0.5147 0.9017 0.7508; 0.8407 0.2593 0.9956; 0.6698 0.1687 0.2548; 0.6698 0.0036 0.5029; 0.8373 0.2475 0.4990; 0.6702 0.1778 0.7427; 0.8410 0.4178 0.7446; 0.6692 0.4951 0.0080; 0.8270 0.9183 0.2622; 0.6694 0.4999 0.4979; 0.8319 0.7534 0.5093; 0.6744 0.6615 0.7453; 0.8377 0.9273 0.7450", "Ca": "0.1594 0.4068 0.2401; 0.3336 0.9878 0.9845; 0.3315 0.9924 0.4945; 0.3376 0.1599 0.7370; 0.5077 0.4226 0.7614; 0.3359 0.6914 0.7485; 0.6583 0.0183 0.9880; 0.8223 0.7579 0.9820", "Si": "0.0002 0.4991 0.0002; 0.1644 0.7359 0.0066; 0.1449 0.7481 0.4969; 0.5014 0.2648 0.0135; 0.3343 0.6640 0.2557; 0.3236 0.4974 0.5053; 0.8323 0.4194 0.2497; 0.6705 0.6655 0.2604", "N": "0.9942 0.9915 0.1926; 0.1670 0.2157 0.1823; 0.0018 0.1650 0.4371; 0.1682 0.4268 0.4579; 0.0072 0.0065 0.6860; 0.1427 0.2627 0.6868; 0.0062 0.1688 0.9415; 0.1577 0.4200 0.9638; 0.9640 0.5100 0.1759; 0.1691 0.7371 0.1905; 0.9986 0.6629 0.4405; 0.1358 0.8892 0.4303; 0.9990 0.5030 0.6921; 0.1320 0.7547 0.6647; 0.0276 0.6450 0.9420; 0.1356 0.8782 0.9451; 0.3361 0.9883 0.2242; 0.5057 0.2520 0.1949; 0.3314 0.1942 0.4370; 0.4895 0.4331 0.4414; 0.3315 0.9545 0.7245; 0.5241 0.2482 0.6683; 0.3540 0.1977 0.9585; 0.4958 0.4194 0.9946; 0.3480 0.5194 0.2035; 0.5041 0.7344 0.2072; 0.3160 0.6659 0.4372; 0.5301 0.9044 0.4376; 0.3143 0.5003 0.6730; 0.5380 0.7510 0.6708; 0.3199 0.6650 0.9740; 0.5165 0.8753 0.9329; 0.6709 0.0055 0.2121; 0.8363 0.2669 0.1908; 0.6728 0.1728 0.4385; 0.8397 0.4168 0.4255; 0.6687 0.0078 0.6948; 0.8389 0.2536 0.6890; 0.6599 0.2195 0.9361; 0.8488 0.4263 0.9411; 0.6779 0.5051 0.2049; 0.8167 0.7482 0.2151; 0.6730 0.6605 0.4325; 0.8344 0.9169 0.4526; 0.7005 0.5088 0.6747; 0.8375 0.7527 0.7025; 0.6378 0.6367 0.9284; 0.8483 0.9423 0.9215"}}, "run_times": ["one phase's search with PET-MAD, and its r²SCAN+rVV10 relaxations in our DFT code, 2 runs (96 atoms): 177 to 257 s each on 8 vCPUs (AMD EPYC).", "one phase's r²SCAN+rVV10 relaxations in our DFT code as a clamped film, with starts and steps from PET-MAD (96 atoms): 111 s on 8 vCPUs (AMD EPYC).", "one route's r²SCAN+rVV10 relaxations and elastic bands in our DFT code, with starts and steps from PET-MAD (96 atoms): 617 s on 8 vCPUs (AMD EPYC 9755).", "r²SCAN+rVV10 single points in our DFT code, with a search for lower electronic states and Bader charges (96 atoms): 308 s on 8 vCPUs (AMD EPYC 9755).", "the phases, bands and saddle relaxed again in r²SCAN, in our DFT code, with steps from PET-MAD (96 atoms): 576 s on 8 vCPUs (AMD EPYC 9755).", "r²SCAN single points in our DFT code, with a search for lower electronic states (96 atoms): 71 s on 8 vCPUs (AMD EPYC 9755).", "the phases, bands and saddle relaxed again in PBEsol, in our DFT code, with steps from PET-MAD (96 atoms): 465 s on 8 vCPUs (AMD EPYC 9755).", "PBEsol single points in our DFT code, with a search for lower electronic states (96 atoms): 44 s on 8 vCPUs (AMD EPYC 9755).", "the phases, bands and saddle relaxed again in LDA, in our DFT code, with steps from PET-MAD (96 atoms): 521 s on 8 vCPUs (AMD EPYC 9755).", "LDA single points in our DFT code, with a search for lower electronic states (96 atoms): 43 s on 8 vCPUs (AMD EPYC 9755).", "HSE06 single points in our DFT code, with a search for lower electronic states (96 atoms): 23 s on one H100."]}